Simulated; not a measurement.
{"formula": "Fe4NiIr", "space_group": "P2_1/m", "property": "relaxed structure and formation energy", "method": {"name": "r²SCAN", "program": "dft", "known_error": "On magnetic metals in our tests, it missed measured formation enthalpies by 0.08 eV per atom and volumes by 2% on average. Its competing phases and elements may have used any of our builds. Put on one zero, their energies agreed within 0.13 meV per atom in nine of ten, but about one magnetic run in fifty ended in another state."}, "notes": ["The values with spin–orbit coupling rest on a further run, with no atom moved and the spins started along c. All the others leave it out.", "The hull is built from a list of measured and predicted phases of these elements, in the same method. Most of those were relaxed by a learned potential and then loosely by DFT, which in a few left the potential's cell as it was.", "In our tests the cohesive energies of 22 transition metals missed by 0.4 eV per atom on average, and a compound carries its elements' errors in proportion.", "The states at the Fermi level are averaged over about 0.1 eV.", "A label such as Fe1 counts that element's sites, in the structure's order.", "The formation energy is relative to ferromagnetic bcc Fe, ferromagnetic fcc Ni and fcc Ir.", "Our list of phases has no other structure of this formula, so none was compared.", "r²SCAN puts the magnetic metals Cr, Fe and Co too low in energy beside many of their compounds, so one that has been made can seem unstable, most of all where that element is among its competing phases. In our tests, the formation energies of CoSb, Co₂P, Zr₂Co, HfCo₂, FeGe, FeSi and Cr₃Si lay about 0.1 to 0.2 eV per atom above measured ones, but those of Pt's alloys with Cr or Fe (CrPt₃, FePt, FePt₃ and Fe₃Pt) lay about as far below.", "The magnetic orders were compared without spin–orbit coupling, which is strong on Ir, and can change which is lowest.", "r²SCAN can give a metal moments that are too large, or that the real one lacks, and can choose the wrong order."], "structure": {"cell": {"a": 5.049, "b": 4.068, "c": 7.13, "beta": 91.34}, "sites": [["Fe", "2e", 0.0125, 0.25, 0.2433], ["Fe", "2e", 0.3315, 0.25, 0.9228], ["Fe", "2e", 0.512, 0.25, 0.2543], ["Fe", "2e", 0.8286, 0.25, 0.9212], ["Ni", "2e", 0.6441, 0.25, 0.5981], ["Ir", "2e", 0.1516, 0.25, 0.5877]], "relaxed_in": "r²SCAN", "before_relaxation": {"source": "a calculated one from the Alexandria database", "space_group": "P-1", "cell": {"a": 4.356, "b": 5.079, "c": 6.85, "alpha": 82.63, "beta": 82.33, "gamma": 78.03}, "sites": [["Fe", "2i", 0.2243, 0.4997, 0.254], ["Fe", "2i", 0.243, 0.9966, 0.2582], ["Fe", "2i", 0.2541, 0.8444, 0.9216], ["Fe", "2i", 0.2648, 0.3391, 0.9231], ["Ni", "2i", 0.2446, 0.1672, 0.5915], ["Ir", "2i", 0.265, 0.6667, 0.5898]]}}, "values": {"formation_energy_eV_per_atom": -0.052, "energy_above_hull_meV_per_atom": 93, "cohesive_energy_eV_per_atom": 5.12, "band_gap_eV": 0.0, "states_at_fermi_level_per_eV_per_atom": 0.67, "unenhanced_sommerfeld_coefficient_mJ_per_K2_per_mol_of_atoms": 1.58, "density_g_per_cm3": 10.76, "volume_Å3_per_atom": 12.2, "magnetic_order": "ferromagnetic", "kind_of_order_is_decided_in_this_method": true, "net_moment_μB_per_formula_unit": 12.92, "formation_energy_with_spin_orbit_eV_per_atom": -0.053, "band_gap_with_spin_orbit_eV": 0.0, "states_at_fermi_level_with_spin_orbit_per_eV_per_atom": 0.68, "dimensions_of_bonding": 3, "is_polar": false, "nearest_neighbours_Å": {"Fe–Ni": 2.43, "Fe–Fe": 2.46, "Ni–Ir": 2.49}, "neighbours": {"Fe1": "8 Fe at 2.46 to 2.91 Å, 3 Ir (2 at 2.51 and 1 at 2.54 Å) and 2 Ni at 2.89 Å", "Fe2": "12 Fe at 2.46 to 2.91 Å, 1 Ir at 2.54 Å and 1 Ni at 2.83 Å", "Fe3": "3 Ni (2 at 2.43 and 1 at 2.53 Å), 8 Fe (5 at 2.51 to 2.53 and 3 at 2.89 to 2.93 Å) and 3 Ir (2 at 2.86 and 1 at 3.03 Å)", "Fe4": "12 Fe (7 at 2.46 to 2.54 and 5 at 2.88 to 2.93 Å), 1 Ni at 2.46 Å and 1 Ir at 2.91 Å", "Ni": "7 Fe (4 at 2.43 to 2.53 and 3 at 2.83 to 2.89 Å), 4 Ir (1 at 2.49, 1 at 2.57 and 2 at 2.65 Å) and 2 Ni at 2.85 Å", "Ir": "4 Ni (1 at 2.49, 1 at 2.57 and 2 at 2.65 Å), 8 Fe (4 at 2.51 to 2.54 and 4 at 2.86 to 3.03 Å) and 2 Ir at 2.82 Å"}, "lowest_mixture_of_other_formulas": [{"formula": "Fe3Ir", "space_group": "P4/mmm", "share_of_atoms": 0.667, "formation_energy_eV_per_atom": -0.164, "structure_is_by_analogy": true}, {"formula": "FeNi", "space_group": "P4/mmm", "share_of_atoms": 0.333, "formation_energy_eV_per_atom": -0.105, "structure_is_from": "the Materials Project"}], "energy_above_that_mixture_meV_per_atom": 93}, "notes_on_the_results": {"notes": ["DFT reaches this structure both by itself and after a learned potential has taken the relaxation's first steps. No distortion of lower symmetry was looked for, except any that an order of spins or orbitals brings, so the crystal may be unstable against one.", "The crystal's relaxation began in space group P-1 with 12 atoms in the primitive cell, and ended within 0.03 Å of the higher symmetry of space group P2_1/m."]}, "run_times": {"relaxation_and_ground_state": ["The learned potential PET-OMat, first guess at the structure, which DFT may not use (12 atoms): 19 s on 4 vCPUs (AMD EPYC).", "r²SCAN single point, 2 runs (12 atoms, 72 k-points, spin-polarised): 12 s each on 4 vCPUs (AMD EPYC).", "r²SCAN single point, 53 runs: from 12 s (12 atoms, 224 k-points, light settings) to 86 s (24 atoms, 320 k-points, spin-polarised) on 16 vCPUs (Intel Xeon), summing to 24 min.", "r²SCAN relaxation, 10 runs (spin-polarised): from 20 s (12 atoms, 96 k-points, 4 steps) to 2.4 min (12 atoms, 270 k-points, 13 steps) on 16 vCPUs, summing to 14 min.", "r²SCAN single point with band energies, 3 runs (12 atoms, 640 k-points, spin-polarised): from 61 s (bands at 244 k-points) to 97 s (bands at 245 k-points) on 16 vCPUs (Intel Xeon), summing to 4.2 min.", "r²SCAN single point with density of states (12 atoms, 120 k-points, 960-point k-mesh for the density of states, spin-polarised): 77 s on 16 vCPUs (Intel Xeon).", "r²SCAN+SOC single point with density of states (12 atoms, 120 k-points, 960-point k-mesh for the density of states): 2.9 min on 16 vCPUs (Intel Xeon).", "Together these used 12 vCPU-hours."]}}